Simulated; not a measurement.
{"formula": "BaPd3Bi", "space_group": "Imma", "property": "optical response and colour of a metal", "method": {"name": "r²SCAN+rVV10", "program": "dft", "known_error": "In our tests on 21 metals, its reflectance near 633 nm missed the measured one by 4 percentage points in the median, but by 19 to 28 in copper, TiN and AuAl₂, and in an earlier test by 38 in VN."}, "notes": ["The spectrum is that of independent particles, without local fields or spin–orbit coupling. The free electrons' damping isn't calculated, but taken as 0.1 eV. The transitions between bands are smeared by 0.1 eV, and their lifetimes, which would smooth peaks and dips, are left out.", "A reflectance is a flat surface's at normal incidence, and the colour is that of its mirror reflection in daylight. They and ε are means over polarisations. The film is free-standing and has that mean ε, and the sunlight is AM1.5G. The sphere is far smaller than the wavelength, and a value for a range is a mean over photon energy.", "The lowest plasmon is taken as the first energy at which ε₁ rises through zero with an ε₂ under 2, or under 5 if that zero is sharp. The strongest peak of energy loss can lie far higher. Over 8 eV ε₁ often grazes zero, so the plasmon can be many eV wide, and another zero could have counted. Its energy hasn't been tested against measurement."], "caution": "The crystal's structure or ground state is in some doubt; see the notes after the results.", "values": {"unscreened_plasma_energy_of_free_electrons_eV": 2.96, "least_unscreened_plasma_energy_over_polarisations_eV": 2.65, "polarisation_of_plasmon_and_onset": "along a", "lowest_plasmon_eV": 8.91, "interband_onset_eV": null, "reflectance_percent": {"450 nm": 48, "550 nm": 50, "633 nm": 51, "650 nm": 51}, "permittivity_at_633_nm": {"ε1": -0.17, "ε2": 15}, "interband_ε2": {"0.5 eV": 38, "0.75 eV": 22, "1 eV": 24, "1.25 eV": 22, "1.5 eV": 19, "2 eV": 15, "3 eV": 9.3, "5 eV": 4.5}, "plasmonic_quality_−ε1/ε2_at_633_nm": 0.01, "colour_CIELAB": {"L*": 76, "a*": -2, "b*": 2, "C*": 3}, "sunlight_absorbed_by_an_opaque_piece_percent": 48, "daylight_through_a_10_nm_film_percent": 30, "width_of_hyperbolic_range_eV": 0.0, "absorption_of_a_small_sphere_in_water_um2_per_um3": {"400 to 700 nm": 21, "700 to 1350 nm": 6.4}, "mean_interband_ε2_from_800_to_2500_nm": 24}, "structure": {"cell": {"a": 5.678, "b": 9.527, "c": 9.061}, "sites": [["Ba", "4e", 0, 0.25, 0.4624], ["Pd", "4e", 0, 0.25, 0.8425], ["Pd", "8g", 0.25, 0.5178, 0.25], ["Bi", "4a", 0, 0, 0]], "relaxed_in": "r²SCAN+rVV10", "starting_structure": "a calculated one from the Alexandria database"}, "ground_state": {"method": "r²SCAN+rVV10", "program": "dft", "energy_above_hull_meV_per_atom": 61, "magnetic_order": "none"}, "notes_on_the_results": {"notes": ["The free electrons' plasma energy is 2.96 eV (3.1 along a, 2.7 along b and 3.1 along c). The plasmon is given for light polarised along a, where the crystal conducts best. That polarisation's ε₁ first rises through zero at 1.08 eV, but with an ε₂ of 14 that is too damped to count as a plasmon. The lowest zero that is sharp, or has little loss, is the plasmon at 8.91 eV.", "For light polarised along a, the ε₂ of the transitions between bands is already over 1 at 0.3 eV, the lowest energy that is looked at, so no onset is given. A clear window, in which it stays under 1 just above the plasmon, is looked for only where the plasmon lies under 5 eV.", "At 633 nm, by axis, ε is 3.2 + 13i along a, 4.9 + 16i along b and −8.5 + 17i along c. Depending on the polarisation, it reflects 43% along a, 46% along b and 63% along c, a contrast of 20 points.", "The absorption of a small sphere of it in water has no strong, clear peak between 0.5 and 5 eV, but rises to 73 μm² per μm³ by 5 eV. The sphere's plasmon needs ε₁ near −3.5 and a small ε₂.", "From 4.76 eV to 7.79 eV, ε₁ is negative for one polarisation and positive for another, and that is the widest of several such stretches. But to count as hyperbolic it has to be larger in size than ε₂ in both, and no such range is 0.05 eV wide. Within that stretch it comes nearest at 4.96 eV, where ε is −0.07 + 4.8i along a, 0.97 + 3.9i along b and −1.2 + 4.9i along c.", "The remaining notes are on the crystal's structure and ground state.", "Another structure of this formula, one built by analogy with a form of BaPd₃P, in space group I4_1md, lies 60 meV per atom below the crystal."]}, "run_times": {"this_property": ["r²SCAN+rVV10 single point with independent-particle optics (10 atoms, 256 k-points, 128-point k-mesh for the optics, 189 bands, k·p interpolation between the k-points): 2.7 min on 4 vCPUs (Intel Xeon)."]}}